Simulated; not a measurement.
{"formula": "Mg2ZrRh3", "space_group": "P4/mmm", "property": "electric field gradients and quadrupole couplings", "method": {"name": "r²SCAN", "program": "dft", "known_error": "In our tests on 74 crystals, 83 quadrupole couplings of various elements lay typically 10% from the measured ones, and within 25% four times in five, though small ones can be far off."}, "notes": ["The gradients are for atoms at rest. Vzz is the tensor's principal value of largest size. A coupling is the size of eQVzz/h, for the isotope's tabulated quadrupole moment Q (Stone, IAEA, INDC(NDS)-0833, 2021). A site's number counts its element's sites in the structure's order."], "caution": "Some of these results are doubtful; see the notes after them.", "values": {"sites": {"Mg": {"Vzz_1e21_V_per_m2": -0.01}, "Zr": {"Vzz_1e21_V_per_m2": 1.47, "asymmetry": 0.0, "isotope": "91Zr", "quadrupole_coupling_size_MHz": 6.27, "highest_NQR_line_MHz": 1.88}, "Rh1": {"Vzz_1e21_V_per_m2": 0.27, "asymmetry": 0.0}, "Rh2": {"Vzz_1e21_V_per_m2": -3.44, "asymmetry": 0.0}}}, "structure": {"cell": {"a": 3.201, "c": 9.27}, "sites": [["Mg", "2g", 0, 0, 0.3438], ["Zr", "1a", 0, 0, 0], ["Rh", "1d", 0.5, 0.5, 0.5], ["Rh", "2h", 0.5, 0.5, 0.1679]], "relaxed_in": "r²SCAN", "starting_structure": "a calculated one from the Alexandria database"}, "ground_state": {"method": "r²SCAN", "program": "dft", "energy_above_hull_meV_per_atom": 43, "magnetic_order": "none"}, "notes_on_the_results": {"notes": ["At Mg, a coarser mesh of k-points changes the gradient by 100%.", "At Zr, Rh1 and Rh2, a coarser mesh of k-points may change the gradient by up to a quarter, or by 0.04 × 10²¹ V/m² where it is small.", "At Mg the asymmetry comes out as 0.00, with Vzz along c (towards a neighbouring Mg), and 25Mg's coupling and highest NQR line as 0.042 and 0.013 MHz. Only Vzz is given as a value, and it shows only that the gradient is near zero, since in a metal so small a one may be mostly the k-mesh's noise.", "The remaining notes are on the crystal's structure and ground state.", "The crystal lies 43 meV per atom above another structure of this formula, one built by analogy with a form of ScMg₂Rh₃, in space group P-3m1."]}, "run_times": {"this_property": ["r²SCAN single point with electric field gradients (6 atoms, 3,888 k-points): 14 s on 16 vCPUs (Intel Xeon).", "r²SCAN single point with electric field gradients (6 atoms, 1,960 k-points): 33 s on 4 vCPUs (Intel Xeon).", "Together these used 5.9 vCPU-minutes."]}}